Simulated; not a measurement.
{"formula": "Rb2Ti4O9", "space_group": "C2/m", "property": "band gap", "method": {"name": "HSE06, without phonons or spin–orbit coupling, but for the values that name the coupling", "program": "dft"}, "notes": ["HSE06's band edges were sought on its k-mesh, at points where the ground state's bands lie at or near their edges, and where its own levels pointed to a narrower gap. So a place that symmetry doesn't fix is usually taken from those bands, and is only rough.", "Coordinates of k are in the reciprocal axes of the conventional cell."], "structure": {"cell": {"a": 19.095, "b": 3.794, "c": 12.07, "beta": 106.6}, "sites": [["Rb", "4i", 0.0205, 0, 0.331], ["Rb", "4i", 0.0839, 0, 0.0825], ["Ti", "4i", 0.2537, 0, 0.8342], ["Ti", "4i", 0.2952, 0, 0.6035], ["Ti", "4i", 0.3347, 0, 0.3756], ["Ti", "4i", 0.373, 0, 0.1394], ["O", "4i", 0.1544, 0, 0.8565], ["O", "4i", 0.1942, 0, 0.6414], ["O", "4i", 0.2305, 0, 0.4217], ["O", "4i", 0.2668, 0, 0.2001], ["O", "4i", 0.3145, 0, 0.9735], ["O", "4i", 0.3348, 0, 0.7565], ["O", "4i", 0.3727, 0, 0.5374], ["O", "4i", 0.4094, 0, 0.3172], ["O", "4i", 0.459, 0, 0.1215]], "relaxed_in": "r²SCAN", "starting_structure": "a calculated one from the Materials Cloud three-dimensional crystals database, as copied in the data set Massive Atomic Diversity"}, "values": {"band_gap_eV": 4.79, "gap_type": "indirect", "valence_top_at": "near k = (0.98, 0.43, −0.01)", "conduction_bottom_at": "zone-boundary point k = (1, 0, 0)", "least_direct_gap_eV": 4.87, "least_direct_gap_at": "zone-boundary point k = (1, 0, −0.5)", "band_gap_with_spin_orbit_eV": 4.79}, "ground_state": {"method": "r²SCAN", "program": "dft", "energy_above_hull_meV_per_atom": 0, "band_gap_eV": 3.55, "magnetic_order": "none"}, "notes_on_the_results": {"notes": ["Spin–orbit coupling doesn't change the gap in r²SCAN on this structure, and so is taken not to change HSE06's."], "on_the_method": {"known_error": "In our tests on 35 oxides of early transition metals to which it gave over 4 eV, HSE06's gap was always wider than the measured one, mostly an edge of absorption, by 1.0 eV on average."}}, "run_times": {"this_property": ["HSE06 single point with band energies (30 atoms, 15 k-points, bands at 9 k-points): 57 s on 16 vCPUs (AMD EPYC).", "r²SCAN+SOC single point with band energies (30 atoms, 24 k-points, with a search for the band edges over many further k-points): 39 s on 16 vCPUs (AMD EPYC).", "Together these used 26 vCPU-minutes.", "Of these, the runs added for a study of the band edges with spin–orbit coupling (methods run: r²SCAN+SOC) used 10 vCPU-minutes.", "A calculation may also rest on runs that weren't added for it."]}}